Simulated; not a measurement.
{"formula": "C10H10MnN8O6", "space_group": "P-1", "property": "phonon spectrum", "method": {"name": "harmonic phonons by finite displacements in r²SCAN+rVV10", "program": "The DFT code for the forces and phonopy 4.13 for the interpolation, with our own scripts for the force constants and sums", "known_error": "In our tests of r²SCAN on magnetic insulators, mostly with a U, the highest optical frequency at Γ, without any longitudinal shift, was typically 1% from the measured one and at worst 35% (17 crystals), and the entropy, which lacks the spins' part, up to 22% too low (4)."}, "notes": ["The force constants are from frozen waves at 8 distinct wavevectors, on a superlattice that is at least 9 Å across.", "The LO–TO splitting is from Born charges and ε∞ found by perturbation theory with PBEsol+U, on the crystal as relaxed in PBEsol+U, with a U of 3.9 eV on Mn, so the longitudinal modes and the highest frequency are less sure than the rest.", "The optical frequencies at Γ are without the shift of the longitudinal modes.", "The sums over the modes are given whether or not the crystal survives to each temperature, and leave out anharmonicity, thermal expansion and the spins' part.", "The low modes, which move whole molecules or free atoms against one another, weren't tested against measurement.", "An instability between the calculated wavevectors could be missed, as could a weak one to a uniform strain.", "The Debye temperature is that of a Debye spectrum with the same mean frequency, and can lie far from the usual one, which rests on the sound waves.", "Wavevectors q are in the reciprocal axes of the conventional cell.", "The remaining notes are on the crystal's structure and ground state.", "Without a U, the gap in r²SCAN+rVV10 of a compound with moments on an open d shell can be several times too narrow.", "r²SCAN+rVV10 can choose the wrong magnetic order, or give one to a crystal that really has none."], "caution": "Some of these results are doubtful; see the notes after them.", "structure": {"cell": {"a": 4.802, "b": 8.267, "c": 9.191, "alpha": 73.92, "beta": 91.15, "gamma": 76.42}, "sites": [["Mn", "1a", 0, 0, 0], ["C", "2i", 0.1219, 0.2728, 0.1259], ["C", "2i", 0.1276, 0.4472, 0.3028], ["C", "2i", 0.1326, 0.771, 0.6436], ["C", "2i", 0.2074, 0.4034, 0.1685], ["C", "2i", 0.3068, 0.9728, 0.6674], ["O", "2i", 0.1751, 0.2189, 0.011], ["O", "2i", 0.2039, 0.5639, 0.3453], ["O", "2i", 0.365, 0.819, 0.1468], ["N", "2i", 0.0452, 0.6435, 0.6062], ["N", "2i", 0.0512, 0.8085, 0.773], ["N", "2i", 0.1642, 0.9398, 0.7898], ["N", "2i", 0.2947, 0.873, 0.5738], ["H", "2i", 0.1082, 0.612, 0.5075], ["H", "2i", 0.3223, 0.717, 0.2203], ["H", "2i", 0.3393, 0.4758, 0.097], ["H", "2i", 0.4265, 0.0712, 0.6457], ["H", "2i", 0.4641, 0.2196, 0.9032]], "relaxed_in": "r²SCAN+rVV10", "starting_structure": "a measured one from the Crystallography Open Database"}, "values": {"has_imaginary_modes": null, "highest_frequency_cm-1": 3465, "optical_frequencies_at_gamma_cm-1": [57, 87, 93, 100, 107, 113, 132, 141, 147, 154, 168, 172, 187, 191, 194, 199, 213, 227, 238, 255, 265, 265, 306, 355, 366, 370, 400, 402, 457, 462, 495, 508, 554, 560, 641, 645, 659, 670, 676, 691, 701, 710, 719, 722, 726, 742, 751, 751, 763, 768, 791, 796, 855, 864, 876, 878, 890, 914, 957, 959, 991, 992, 1014, 1017, 1162, 1165, 1200, 1203, 1249, 1251, 1268, 1271, 1296, 1298, 1335, 1340, 1366, 1373, 1415, 1427, 1467, 1471, 1550, 1552, 1569, 1587, 1618, 1625, 1635, 1652, 1677, 1693, 2936, 2980, 3212, 3215, 3224, 3230, 3244, 3246, 3424, 3430], "highest_longitudinal_frequency_at_gamma_cm-1": 3465, "frequencies_at_zone_boundary_cm-1": {"q = (0, 1/2, 1/2)": [27, 46, 52, 63, 74, 89, 101, 101, 118, 127, 147, 150, 159, 164, 174, 181, 185, 190, 192, 215, 237, 248, 249, 264, 271, 298, 356, 365, 373, 399, 406, 454, 472, 496, 512, 551, 564, 641, 645, 660, 668, 676, 691, 700, 710, 716, 722, 736, 737, 750, 752, 768, 777, 792, 797, 857, 863, 877, 877, 892, 912, 957, 960, 990, 993, 1015, 1016, 1165, 1168, 1202, 1203, 1246, 1252, 1269, 1270, 1295, 1303, 1337, 1338, 1365, 1381, 1415, 1430, 1467, 1470, 1549, 1553, 1576, 1581, 1615, 1631, 1644, 1666, 1672, 1724, 2938, 3005, 3212, 3215, 3229, 3243, 3245, 3248, 3427, 3431], "q = (0, 1/2, 0)": [32, 52, 55, 67, 71, 79, 88, 116, 122, 125, 147, 154, 158, 162, 166, 178, 181, 184, 204, 209, 242, 245, 255, 269, 270, 299, 355, 366, 372, 395, 415, 457, 464, 495, 508, 553, 560, 643, 644, 660, 667, 676, 692, 697, 712, 718, 722, 736, 737, 750, 752, 766, 772, 791, 796, 857, 863, 876, 879, 892, 912, 957, 960, 989, 994, 1013, 1018, 1162, 1167, 1202, 1203, 1246, 1252, 1267, 1272, 1296, 1302, 1335, 1340, 1372, 1375, 1420, 1427, 1466, 1472, 1549, 1552, 1565, 1598, 1614, 1628, 1648, 1650, 1695, 1711, 2936, 2983, 3212, 3215, 3229, 3244, 3245, 3258, 3425, 3428], "q = (1/2, 1/2, 1/2)": [32, 43, 60, 66, 87, 90, 96, 98, 114, 122, 136, 143, 157, 164, 177, 179, 186, 194, 202, 208, 232, 241, 256, 264, 265, 318, 352, 357, 367, 400, 402, 457, 462, 494, 508, 554, 560, 646, 646, 661, 669, 682, 684, 696, 713, 716, 720, 739, 740, 749, 750, 761, 775, 785, 808, 856, 863, 872, 872, 884, 921, 958, 960, 990, 994, 1014, 1018, 1162, 1162, 1204, 1205, 1250, 1251, 1270, 1270, 1297, 1298, 1336, 1341, 1363, 1373, 1420, 1426, 1465, 1473, 1547, 1548, 1571, 1585, 1621, 1627, 1641, 1649, 1676, 1699, 2936, 2974, 3212, 3215, 3228, 3229, 3244, 3246, 3433, 3436], "q = (0, 0, 1/2)": [33, 44, 57, 66, 76, 91, 91, 116, 122, 136, 138, 148, 154, 161, 163, 176, 189, 194, 205, 210, 231, 236, 262, 263, 275, 305, 356, 366, 370, 397, 408, 451, 466, 496, 513, 553, 567, 643, 643, 658, 671, 676, 692, 704, 710, 716, 722, 725, 744, 751, 752, 769, 772, 792, 804, 855, 866, 877, 878, 890, 915, 958, 959, 990, 993, 1015, 1016, 1165, 1165, 1201, 1203, 1250, 1251, 1270, 1271, 1297, 1299, 1335, 1341, 1366, 1376, 1425, 1426, 1465, 1472, 1550, 1551, 1582, 1587, 1616, 1629, 1649, 1649, 1672, 1708, 2936, 3030, 3212, 3215, 3228, 3230, 3244, 3246, 3424, 3439], "q = (1/2, 0, 0)": [38, 55, 63, 74, 83, 94, 97, 106, 109, 124, 129, 136, 153, 161, 177, 181, 192, 194, 199, 216, 223, 243, 250, 261, 264, 317, 358, 358, 365, 397, 401, 453, 469, 495, 508, 552, 562, 646, 647, 659, 669, 682, 685, 708, 711, 714, 720, 733, 743, 749, 750, 763, 772, 785, 812, 857, 858, 870, 876, 883, 924, 958, 959, 989, 995, 1015, 1016, 1162, 1162, 1203, 1206, 1249, 1252, 1270, 1270, 1296, 1300, 1337, 1339, 1364, 1367, 1423, 1423, 1465, 1476, 1545, 1548, 1566, 1588, 1620, 1625, 1640, 1649, 1676, 1694, 2936, 2972, 3212, 3215, 3227, 3227, 3244, 3246, 3427, 3447], "q = (1/2, 0, 1/2)": [45, 59, 71, 80, 82, 84, 90, 110, 116, 116, 129, 142, 157, 163, 167, 170, 189, 193, 207, 210, 226, 248, 252, 258, 267, 316, 357, 359, 364, 393, 408, 458, 463, 494, 507, 552, 561, 645, 647, 659, 668, 681, 686, 707, 711, 713, 719, 734, 743, 748, 751, 763, 771, 784, 810, 859, 859, 871, 874, 883, 925, 958, 959, 989, 996, 1013, 1018, 1162, 1162, 1202, 1206, 1249, 1252, 1269, 1271, 1295, 1302, 1336, 1340, 1365, 1367, 1422, 1425, 1468, 1473, 1544, 1549, 1570, 1580, 1624, 1629, 1637, 1648, 1674, 1696, 2936, 2976, 3212, 3215, 3227, 3228, 3244, 3246, 3427, 3445], "q = (1/2, 1/2, 0)": [59, 60, 73, 79, 86, 94, 96, 107, 110, 119, 132, 139, 144, 158, 158, 174, 180, 196, 209, 212, 234, 239, 260, 261, 273, 318, 352, 358, 367, 399, 404, 449, 464, 496, 509, 553, 563, 645, 647, 659, 671, 681, 684, 698, 712, 714, 722, 739, 740, 748, 751, 761, 774, 785, 808, 854, 862, 872, 873, 884, 921, 958, 960, 990, 994, 1015, 1016, 1162, 1163, 1202, 1208, 1251, 1251, 1269, 1270, 1297, 1298, 1337, 1341, 1366, 1370, 1422, 1423, 1465, 1473, 1547, 1547, 1571, 1588, 1622, 1626, 1637, 1650, 1680, 1695, 2936, 2972, 3212, 3215, 3228, 3229, 3244, 3246, 3434, 3437]}, "dispersion_cm-1": {"(ζ, 0, 0)": {"ζ = 0": [0, 0, 0, 58, 87, 94, 100, 109, 113, 132, 142, 147, 156, 168, 172, 187, 194, "…", 3230, 3245, 3246, 3423, 3456], "ζ = 1/4*": [23, 41, 56, 68, 73, 97, 101, 108, 111, 122, 136, 139, 153, 168, 176, "…", 3228, 3244, 3246, 3425, 3452], "ζ = 1/2": [38, 55, 63, 74, 83, 94, 97, 106, 109, 124, 129, 136, 153, 161, 177, "…", 3227, 3244, 3246, 3427, 3447]}, "(0, ζ, 0)": {"ζ = 0": [0, 0, 0, 58, 87, 94, 100, 108, 113, 132, 144, 147, 154, 168, 172, 188, 191, "…", 3244, 3246, 3265, 3423, 3430], "ζ = 1/4*": [22, 32, 48, 56, 74, 89, 99, 105, 117, 133, 148, 150, 157, 164, 169, "…", 3244, 3246, 3261, 3424, 3429], "ζ = 1/2": [32, 52, 55, 67, 71, 79, 88, 116, 122, 125, 147, 155, 158, 162, 166, "…", 3244, 3245, 3258, 3425, 3428]}, "(0, 0, ζ)": {"ζ = 0": [0, 0, 0, 57, 87, 96, 100, 108, 113, 132, 141, 147, 156, 168, 172, 187, 192, "…", 3231, 3244, 3246, 3423, 3441], "ζ = 1/4*": [19, 33, 47, 54, 81, 91, 100, 113, 116, 129, 143, 147, 157, 166, 169, "…", 3231, 3244, 3246, 3424, 3440], "ζ = 1/2": [33, 44, 57, 66, 76, 91, 91, 116, 121, 136, 138, 148, 154, 161, 163, "…", 3230, 3244, 3246, 3424, 3439]}}, "density_of_states": {"bin_width_cm-1": 200, "percent_of_modes": [17, 11, 7, 16, 10, 4, 11, 8, 6, 0, 0, 0, 0, 0, 2, 0, 6, 2]}, "mean_frequency_cm-1": 1001, "mean_frequency_by_element_cm-1": {"Mn": 174, "C": 928, "O": 465, "N": 761, "H": 1671}, "debye_temperature_of_the_mean_frequency_K": 1921, "widest_gap_cm-1": 1198, "branch_groups": [{"branches": 20, "range_cm-1": [0, 216], "kinetic_energy_percent": {"O": 34, "N": 30, "C": 23}}, {"branches": 5, "range_cm-1": [223, 280], "kinetic_energy_percent": {"O": 42, "C": 28, "Mn": 15}}, {"branches": 1, "range_cm-1": [298, 319], "kinetic_energy_percent": {"O": 84}}, {"branches": 3, "range_cm-1": [351, 373], "kinetic_energy_percent": {"N": 51, "O": 23, "C": 13}}, {"branches": 2, "range_cm-1": [393, 415], "kinetic_energy_percent": {"O": 45, "N": 33, "C": 17}}, {"branches": 2, "range_cm-1": [449, 472], "kinetic_energy_percent": {"O": 79}}, {"branches": 1, "range_cm-1": [492, 497], "kinetic_energy_percent": {"C": 36, "O": 32, "N": 28}}, {"branches": 1, "range_cm-1": [507, 515], "kinetic_energy_percent": {"O": 37, "C": 31, "N": 28}}, {"branches": 2, "range_cm-1": [551, 569], "kinetic_energy_percent": {"C": 43, "N": 28, "O": 24}}, {"branches": 2, "range_cm-1": [641, 647], "kinetic_energy_percent": {"N": 49, "C": 36, "H": 14}}, {"branches": 12, "range_cm-1": [658, 755], "kinetic_energy_percent": {"C": 46, "H": 28, "N": 14, "O": 12}}, {"branches": 4, "range_cm-1": [761, 812], "kinetic_energy_percent": {"H": 64, "C": 30}}, {"branches": 5, "range_cm-1": [854, 892], "kinetic_energy_percent": {"H": 60, "N": 26}}, {"branches": 1, "range_cm-1": [912, 925], "kinetic_energy_percent": {"H": 92}}, {"branches": 2, "range_cm-1": [957, 960], "kinetic_energy_percent": {"H": 75, "C": 23}}, {"branches": 2, "range_cm-1": [989, 996], "kinetic_energy_percent": {"N": 64, "C": 27}}, {"branches": 2, "range_cm-1": [1013, 1018], "kinetic_energy_percent": {"N": 50, "H": 24, "C": 22}}, {"branches": 2, "range_cm-1": [1162, 1168], "kinetic_energy_percent": {"H": 46, "N": 39, "C": 11}}, {"branches": 2, "range_cm-1": [1200, 1208], "kinetic_energy_percent": {"H": 36, "N": 35, "C": 27}}, {"branches": 2, "range_cm-1": [1246, 1252], "kinetic_energy_percent": {"N": 70, "H": 16, "C": 13}}, {"branches": 2, "range_cm-1": [1267, 1273], "kinetic_energy_percent": {"N": 42, "C": 34, "H": 21}}, {"branches": 2, "range_cm-1": [1295, 1303], "kinetic_energy_percent": {"C": 41, "N": 28, "H": 23}}, {"branches": 2, "range_cm-1": [1334, 1342], "kinetic_energy_percent": {"C": 63, "N": 22, "O": 10}}, {"branches": 2, "range_cm-1": [1362, 1381], "kinetic_energy_percent": {"C": 49, "N": 27, "H": 12, "O": 11}}, {"branches": 2, "range_cm-1": [1415, 1436], "kinetic_energy_percent": {"C": 59, "N": 24, "H": 13}}, {"branches": 2, "range_cm-1": [1465, 1476], "kinetic_energy_percent": {"C": 44, "N": 29, "H": 24}}, {"branches": 2, "range_cm-1": [1544, 1553], "kinetic_energy_percent": {"C": 57, "H": 21, "N": 18}}, {"branches": 8, "range_cm-1": [1565, 1736], "kinetic_energy_percent": {"C": 50, "H": 33}}, {"branches": 1, "range_cm-1": [2934, 2939], "kinetic_energy_percent": {"H": 91}}, {"branches": 1, "range_cm-1": [2970, 3066], "kinetic_energy_percent": {"H": 91}}, {"branches": 2, "range_cm-1": [3212, 3215], "kinetic_energy_percent": {"H": 92}}, {"branches": 4, "range_cm-1": [3223, 3265], "kinetic_energy_percent": {"H": 92}}, {"branches": 2, "range_cm-1": [3423, 3465], "kinetic_energy_percent": {"H": 94}}], "zero_point_energy_meV_per_atom": 186.2, "vibrational_free_energy_meV_per_atom": {"50 K": 186, "100 K": 185, "200 K": 179, "298 K": 170, "600 K": 121, "1000 K": 16}, "vibrational_entropy_J_per_K_mol_atoms": {"50 K": 1.2, "100 K": 3.3, "200 K": 7.3, "298 K": 10.9, "600 K": 20.3, "1000 K": 29.7}, "isochoric_heat_capacity_J_per_K_mol_atoms": {"50 K": 2.0, "100 K": 4.3, "200 K": 7.5, "298 K": 10.4, "600 K": 16.6, "1000 K": 20.3}, "isochoric_specific_heat_at_298_K_J_per_g_K": 0.924, "mean_on_site_force_constant_N_per_m": {"Mn": 138, "C": 844, "O": 455, "N": 703, "H": 235}, "rms_displacement_along_one_axis_at_298_K_Å": null, "rms_displacement_along_one_axis_at_0_K_Å": null, "rms_displacement_by_axis_at_298_K_Å": null}, "ground_state": {"method": "r²SCAN+rVV10", "program": "dft", "energy_above_hull_meV_per_atom": 162, "magnetic_order": "ferromagnetic", "kind_of_order_is_decided_in_this_method": false}, "notes_on_the_results": {"notes": ["No mode is imaginary at the wavevectors that were calculated. Between them the interpolation dips to 8i cm⁻¹ in a few modes, which is probably its own error. Calculated directly at q = (1/8, −1/8, 1/8), where it gave 8i, the lowest mode is 17 cm⁻¹.", "The zone's boundary is listed only where a wave doubles the cell. The softest mode there has 37% of its kinetic energy on O, 26% on Mn, 18% on N and 16% on C.", "The displacements are unsettled and may be far off, and the sums at 50 to 200 K are less sure than the rest, since they rest on the longest waves, which the interpolation makes too soft.", "A mode at Γ or on the zone's boundary is too soft, beside the calculation's noise, to be sure of its frequency or that it's real.", "The forces are those of its calculated ferromagnetic order at 0 K.", "The dispersion's lines are in the reciprocal axes of the conventional cell, and run from Γ up to the wave that doubles the primitive cell. A point with * is interpolated, which is least sure for the lowest branches, and can make a real mode imaginary. At ζ = 0 the longitudinal modes have their shift for that direction. On a superlattice under 10 Å across, a low mode with * can be off by half or more, as one was in our test of HfVGe. Here the interpolation may well make the lowest modes too soft. Only the lowest and the highest modes are listed, and … stands for the rest.", "The remaining notes are on the crystal's structure and ground state.", "Its volume ends 5% smaller than in the measured structure from which it began. The calculation leaves out thermal and zero-point expansion.", "The magnetic order is undecided, since the lowest states are too close to rank with confidence.", "The gap depends on the order: in r²SCAN+rVV10 and on the same k-points, another state, with opposed spins and no net moment, has a gap that is 0.05 eV wider."]}, "run_times": {"this_property": ["r²SCAN+rVV10 single point, 545 runs (spin-polarised): from 12 s (35 atoms, 64 k-points) to 8.7 min (280 atoms, 9 k-points) on 16 vCPUs, summing to 12 h.", "PBEsol+U single point (35 atoms, 36 k-points, spin-polarised): 10 s on 16 vCPUs (Intel Xeon).", "PBEsol+U relaxation, 3 runs (35 atoms, spin-polarised): from 12 s (30 k-points, 2 steps) to 66 s (36 k-points, 14 steps) on 16 vCPUs, summing to 91 s.", "PBEsol+U single point with band energies, 3 runs (35 atoms, 112 k-points, spin-polarised): from 20 s (bands at 113 k-points) to 92 s (bands at 45 k-points) on 16 vCPUs, summing to 2.8 min.", "PBEsol+U DFPT permittivity and Born charges with their ground state (35 atoms, 30 k-points, further k-points of its own for the field's response, spin-polarised): 28 s on 16 vCPUs (AMD EPYC).", "phonopy, phonon spectrum and thermal properties from given force constants (35 atoms): 70 s on 4 vCPUs (Intel Xeon).", "phonopy, phonon density of states from given force constants (35 atoms): 9 s on 4 vCPUs (AMD EPYC).", "phonopy, phonon dispersion from given force constants (35 atoms): 2 s on 4 vCPUs (Intel Xeon).", "Together these used 185 vCPU-hours."]}}